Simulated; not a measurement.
{"formula": "Ti5CuGa3", "space_group": "P6_3/mcm", "property": "relaxed structure and formation energy", "method": {"name": "r²SCAN", "program": "dft", "known_error": "On alloys and other crystals with few anions or none in our tests, it missed measured formation enthalpies by 0.05 eV per atom and volumes by 1.5% on average. Its competing phases and elements may have used any of our builds. Put on one zero, their energies agreed within 0.13 meV per atom in nine of ten, but about one magnetic run in fifty ended in another state."}, "notes": ["A learned potential took the relaxation's first steps, and DFT finished it. No distortion of lower symmetry was looked for, except any that an order of spins or orbitals brings, so the crystal may be unstable against one.", "The hull is built from a list of measured and predicted phases of these elements, in the same method. Most of those were relaxed by a learned potential and then loosely by DFT, which in a few left the potential's cell as it was.", "In our tests the cohesive energies of 22 transition metals missed by 0.4 eV per atom on average, and a compound carries its elements' errors in proportion.", "The states at the Fermi level are averaged over about 0.1 eV.", "A label such as Ti1 counts that element's sites, in the structure's order.", "The formation energy is relative to ω-Ti (lower in r²SCAN than its usual form), fcc Cu and α-Ga.", "Our list of phases has no other structure of this formula, so none was compared.", "r²SCAN can give a metal moments that are too large, or that the real one lacks, and can choose the wrong order."], "caution": "Some of these results are doubtful; see the notes after them.", "structure": {"cell": {"a": 7.779, "c": 5.35}, "sites": [["Ti", "4d", "1/3", "2/3", 0], ["Ti", "6g", 0.2977, 0, 0.25], ["Cu", "2b", 0, 0, 0], ["Ga", "6g", 0.636, 0, 0.25]], "relaxed_in": "r²SCAN", "before_relaxation": {"source": "a calculated one from the Alexandria database", "space_group": "P6_3/mcm", "cell": {"a": 7.829, "c": 5.356}, "sites": [["Ti", "4d", "1/3", "2/3", 0], ["Ti", "6g", 0.3063, 0, 0.25], ["Cu", "2b", 0, 0, 0], ["Ga", "6g", 0.6427, 0, 0.25]]}}, "values": {"formation_energy_eV_per_atom": -0.411, "energy_above_hull_meV_per_atom": 43, "cohesive_energy_eV_per_atom": 4.39, "band_gap_eV": 0.0, "states_at_fermi_level_per_eV_per_atom": 0.73, "unenhanced_sommerfeld_coefficient_mJ_per_K2_per_mol_of_atoms": 1.72, "density_g_per_cm3": 6.07, "volume_Å3_per_atom": 15.58, "magnetic_order": "antiferromagnetic", "kind_of_order_is_decided_in_this_method": false, "net_moment_μB_per_formula_unit": 0.0, "dimensions_of_bonding": 3, "is_polar": false, "nearest_neighbours_Å": {"Ti–Ga": 2.61, "Ti–Cu": 2.67, "Ti–Ti": 2.68}, "neighbours": {"Ti1": "8 Ti (2 at 2.68 and 6 at 3.05 Å) and 6 Ga at 2.82 Å", "Ti2": "5 Ga (2 at 2.61, 1 at 2.63 and 2 at 2.72 Å), 2 Cu at 2.67 Å and 4 Ti at 3.05 Å", "Cu": "6 Ti at 2.67 Å, 2 Cu at 2.68 Å and 6 Ga at 3.13 Å", "Ga": "9 Ti at 2.61 to 2.82 Å and 2 Cu at 3.13 Å"}, "shortest_distances_of_other_pairs_Å": {"Ga–Ga": 3.41}, "lowest_mixture_of_other_formulas": [{"formula": "Ti5Ga3", "space_group": "I4/mcm", "share_of_atoms": 0.808, "formation_energy_eV_per_atom": -0.507, "structure_is_from": "the Materials Project"}, {"formula": "TiCu4", "space_group": "Pnma", "share_of_atoms": 0.101, "formation_energy_eV_per_atom": -0.091, "structure_is_from": "the Materials Project"}, {"formula": "TiCuGa", "space_group": "P6_3/mmc", "share_of_atoms": 0.091, "formation_energy_eV_per_atom": -0.379, "structure_is_by_analogy": true}], "energy_above_that_mixture_meV_per_atom": 43}, "notes_on_the_results": {"notes": ["The relaxed crystal is itself among the listed phases, one from Alexandria.", "The magnetic order is undecided, since the lowest states are too close to rank with confidence."]}, "run_times": {"relaxation_and_ground_state": ["The learned potential PET-MAD, first guess at the structure, which DFT may not use (18 atoms): 11 s on 4 vCPUs (Intel Xeon).", "r²SCAN single point, 5 runs (spin-polarised): from 16 s (18 atoms, 45 k-points) to 1.7 min (36 atoms, 100 k-points, light settings) on 4 vCPUs, summing to 4.3 min.", "r²SCAN relaxation (18 atoms, 175 k-points, spin-polarised, 6 steps): 22 s on 16 vCPUs (Intel Xeon).", "r²SCAN single point (18 atoms, 200 k-points, light settings): 11 s on 4 vCPUs (AMD EPYC).", "r²SCAN single point, 5 runs (spin-polarised): from 12 s (18 atoms, 200 k-points, light settings) to 68 s (36 atoms, 144 k-points, light settings) on 16 vCPUs (AMD EPYC), summing to 3.1 min.", "r²SCAN single point, 5 runs (spin-polarised, light settings): from 35 s (18 atoms, 200 k-points) to 3.2 min (36 atoms, 144 k-points) on 16 vCPUs (AMD EPYC), summing to 10 min.", "r²SCAN single point, 2 runs (36 atoms, spin-polarised, light settings): 3.4 min (100 k-points) and 46 min (144 k-points) on 4 vCPUs.", "r²SCAN relaxation (18 atoms, 441 k-points, spin-polarised, 6 steps): 62 s on 16 vCPUs (AMD EPYC).", "r²SCAN single point with band energies (18 atoms, 441 k-points, bands at 96 k-points, spin-polarised): 46 s on 16 vCPUs (AMD EPYC).", "Together these used 7.7 vCPU-hours."]}}